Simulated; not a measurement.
{"property": "core-level binding energies and their shifts (XPS)", "surface": "bare Cu(111)", "species": "N (nitrogen atom), adsorbed whole. It is bonded to 3 Cu of the surface, in a hollow with no atom of the next layer beneath it.", "structure_from": "r²SCAN+rVV10 in our DFT code relaxed it, after a search with a learned potential. It's the lowest structure found in which the adsorbate stays whole, and its reactions, which may lead lower, weren't searched for. In that functional it lies at -3.61 eV from the clean slab and the free adsorbate.", "series": ["Core levels after adsorption of single atoms on bare Cu(111), changing the element", "Core levels after adsorption of NHx on bare Cu(111), changing the number of H", "Core levels after adsorption of N on the close-packed faces of bare metals, changing the metal", "Core levels after adsorption of N on bare Cu, changing the face", "Core levels after adsorption of N on the metals, nitrides and oxides that meet in selective deposition, changing the surface"], "slab": "The slab was cut from the bulk crystal, with 4 atomic layers. The lowest 2 are held at the bulk's places. Here its cell has 64 Cu and N in all, on 0.88 nm², which makes 1.14 of the added species per nm².", "definition": "A binding energy is the energy that takes one electron out of that atom's core shell, with the other electrons relaxed and the nuclei held, as in the main line of an X-ray photoelectron spectrum (XPS). It counts from the Fermi level. For a shift from a gas, the clean face's work function is added. A shift is this line less the other, so that a positive one is a higher binding energy. Its initial-state part is the change in the depth of the shell's Kohn–Sham level without a hole, and its final-state part is the rest, which is negative where the hole is better screened. Satellites, multiplets and vibrations are left out.", "method": "Plane-wave PAW DFT in VASP 6.6.1, in r²SCAN, RPBE and PBEsol, all on that one structure, with a cutoff of 450 eV, real-space projectors, Gaussian smearing of 0.15 eV, a shifted 4×4 mesh, and the Coulomb kernel cut off across the vacuum. The PAW files are Cu and N_GW. Each energy is the difference of two self-consistent total energies, with and without the hole (ΔSCF). The hole is spherical and has no spin, and the rest of the core is frozen. The runs have no spin. The electron goes to the Fermi level. Our own classical correction, for a charge and its mirror image with the calculated dipole, takes out the repulsion of the hole's periodic images. Charges are Bader's, from critic2, and count the hole's own. They're only a rough guide to a shift, since a hole makes its atom's basin swell, and the border between two atoms of one element moves easily. So a species' gain of Bader electrons overstates what the hole draws from the slab, most of all where its atom is bonded to the surface. A bond here is a distance within about 0.4 Å of the sum of two covalent radii.", "scale": "The calculation gives only differences, so each functional is made to match one measured line of each element, which no shift depends on: N 1s at 405.52 eV in NH3 gas (as given by Jana and Herbert, 2023); Cu 2p3/2 at 932.7 eV from the Fermi level in copper (as given by the X-Ray Data Booklet).", "known_errors": "Our lab check was on faces of metals, clean and with atoms or small molecules. r²SCAN missed 19 measured shifts of the substrate's own top atoms by 0.07 eV on average, or 20% of their mean size (RPBE by 0.06 eV and PBEsol by 0.06 eV), and by 0.1 at most, and had the right sign in 15 of the 15 of 0.2 eV or more. It missed 34 binding energies by 0.20 eV on average, or 0.05% (RPBE by 0.26 eV and PBEsol by 0.27 eV), and by 0.7 at most. In a change of those from one species or surface to another it missed by 0.29 eV, or 23% of the changes' mean size. That met our own marks. On the molecules by which we chose the PAW files, r²SCAN's shifts differed on average from those of all-electron PySCF, whose whole core relaxes, by 0.04 eV for N (1%; 8 molecules; 0.02 eV in the final-state part alone) and 0.09 eV for Cu (16%; 3 molecules; 0.10 eV in the final-state part alone). In tests on Al, Cu or Ru, a line moved by 0.02 eV on average and 0.07 at most with the holes twice as far apart, at the same coverage (6 holes, in PBEsol); by 0.01 eV on average and 0.02 at most with a finer k-mesh (6 holes, in PBEsol); by 0.04 eV on average and 0.14 at most with a cutoff of 600 eV and exact projectors (6 holes, in r²SCAN). At the top of a tall species the holes' distance moved one by 0.11 eV. No thicker slab of a metal was tested. No shift of a surface species from a free molecule was checked against measurements, and such a one also has the error of the face's vacuum level. The lines are for this coverage, and include the field of the species in the other cells. In three PBEsol tests outside metals, a quarter of the coverage moved a line by 0.14 to 0.37 eV, or 14 to 27% of the species' change to the vacuum level. A line also depends on its structure: bonds 0.02 Å shorter moved one molecule's Hf 4f by 0.22 eV.", "substrate": {"about": "Its own lines are of a hole in a supercell of 64 atoms of the bulk crystal, at the slab's calculated lattice. The scales' crystals have lattices of their own, so even a pure metal's line can differ a little from the one that sets its scale.", "binding_energy_eV": {"Cu 2p3/2": {"r²SCAN": 932.8, "RPBE": 932.81, "PBEsol": 932.81}}, "clean_face's_work_function_eV": {"r²SCAN": 4.85, "RPBE": 4.61, "PBEsol": 4.92}, "work_function_with_the_species_in_r²SCAN_eV": 5.09}, "lines": [{"line": "N 1s", "atom": "N1", "which_is": "N, bonded to 3 Cu of the surface", "atoms_like_it_with_itself": 1, "bond_lengths_ang": {"surface Cu": [1.82, 1.82, 1.82]}, "height_over_the_clean_face's_outermost_heavy_atom_ang": 1.1, "binding_energy_eV": {"r²SCAN": 395.61, "RPBE": 395.77, "PBEsol": 396.01}, "shifts": [{"from": "free NH3's N bonded to 3 H", "eV": {"r²SCAN": -5.06, "RPBE": -5.14, "PBEsol": -4.59}, "initial-state_part_in_r²SCAN_eV": 1.34, "final-state_part_in_r²SCAN_eV": -6.4}], "in_r²SCAN": {"bader_charge_without_and_with_the_hole_e": [-0.91, -1.02], "species'_gain_of_bader_electrons_with_the_hole": 1.11, "correction_for_the_hole's_images_already_included_eV": 0.0}}, {"line": "Cu 2p3/2", "atom": "Cu2", "which_is": "surface Cu bonded to 9 Cu, and to N of the species", "atoms_like_it_with_itself": 3, "bond_lengths_ang": {"Cu": "2.47 to 2.67", "species N": [1.82]}, "height_over_the_clean_face's_outermost_heavy_atom_ang": 0.1, "binding_energy_eV": {"r²SCAN": 932.76, "RPBE": 932.79, "PBEsol": 932.8}, "shifts": [{"from": "the substrate's own line", "eV": {"r²SCAN": -0.04, "RPBE": -0.02, "PBEsol": -0.01}, "initial-state_part_in_r²SCAN_eV": 0.38, "final-state_part_in_r²SCAN_eV": -0.42}], "in_r²SCAN": {"bader_charge_without_and_with_the_hole_e": [0.22, 0.67], "correction_for_the_hole's_images_already_included_eV": 0.0}}], "agreement_of_the_functionals": {"shifts_whose_sign_they_agree_on": 1, "shifts_whose_sign_they_disagree_on": 0, "other_shifts_within_0.1_eV_of_zero_in_one_or_more": 1, "their_mean_span": "0.29 eV, or 11% of the shifts' mean size"}, "clean_face's_top_atoms'_binding_energies_in_r²SCAN_eV": ["Cu bonded to 9 Cu, 0.0 Å deep: 932.48", "Cu bonded to 12 Cu, 2.0 Å deep: 932.77"], "structure": {"about": "In Å, with z along the outward normal. The atoms with lines are numbered, and the rest of the species and the slab's nearest atoms follow.", "cell_ang": [[10.07, 0.0, 0.0], [-5.035, 8.721, 0.0], [0.0, 0.0, 18.0]], "atoms": ["N1 0.00 0.00 0.00", "Cu2 1.32 0.78 -0.98", "Cu -1.33 0.77 -0.97", "Cu -0.02 -1.54 -0.97", "Cu 3.79 0.74 -1.08", "Cu 2.53 2.93 -1.08", "Cu 2.51 1.46 -3.08", "Cu -0.01 2.95 -1.07", "Cu 2.54 -1.46 -1.08", "Cu 0.00 1.45 -3.07", "Cu 1.25 -0.72 -3.08", "Cu -2.56 -1.47 -1.07", "Cu -1.25 -0.72 -3.07", "Cu 1.26 3.63 -3.09", "Cu 3.77 -0.72 -3.10"]}, "run_times": ["the ground state of a slab in VASP, in PBEsol and then RPBE and then r²SCAN (65 atoms): 1,462 s on 16 vCPUs (AMD EPYC).", "a core hole of a slab in VASP, in PBEsol and then RPBE and then r²SCAN, 2 runs (65 atoms): 1,048 to 2,367 s each on 16 vCPUs (AMD EPYC, Intel Xeon)."]}